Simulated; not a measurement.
{"formula": "Ba3ZnPu2O9", "space_group": "P-3m1", "property": "electric field gradients and quadrupole couplings", "method": {"name": "r²SCAN+U (U = 1 eV on Pu)", "program": "dft", "known_error": "In our tests on 74 crystals, none a known magnet or with a U, 83 quadrupole couplings lay typically 10% from the measured ones, but small ones can be far off, and in four salts with nearly degenerate d orbitals Fe's Mössbauer splittings were mostly 1.6 to 3 times too large."}, "notes": ["The gradients are for atoms at rest. Vzz is the tensor's principal value of largest size. A coupling is the size of eQVzz/h, for the isotope's tabulated quadrupole moment Q (Stone, IAEA, INDC(NDS)-0833, 2021). A site's number counts its element's sites in the structure's order.", "Spin–orbit coupling is left out, which can move the gradients at and beside Pu. In our tests it moved some heavy elements' by next to nothing, and Bi's in Bi₂Se₃ by over half.", "The gradients are those of the magnetic state, whose order, uneven filling of the orbitals or slight distortion can give a site a gradient or an asymmetry that the structure's symmetry forbids. Where it makes a site's atoms differ, the largest is given. An NQR line leaves out the hyperfine field of that order, which would split it.", "The remaining notes are on the crystal's structure and ground state.", "r²SCAN+U can choose the wrong magnetic order, or give one to a crystal that really has none."], "caution": "The crystal's structure or ground state is in some doubt; see the notes after the results.", "values": {"sites": {"Ba1": {"Vzz_1e21_V_per_m2": -3.13, "asymmetry": 0.0, "isotope": "137Ba", "quadrupole_coupling_size_MHz": 17.8, "highest_NQR_line_MHz": 8.92}, "Ba2": {"Vzz_1e21_V_per_m2": 2.79, "asymmetry": 0.0, "isotope": "137Ba", "quadrupole_coupling_size_MHz": 15.9, "highest_NQR_line_MHz": 7.97}, "Zn": {"Vzz_1e21_V_per_m2": 0.102, "asymmetry": 0.0, "Vzz_axis": "along c", "isotope": "67Zn", "quadrupole_coupling_size_MHz": 0.302, "highest_NQR_line_MHz": 0.091}, "Pu": {"Vzz_1e21_V_per_m2": null}, "O1": {"Vzz_1e21_V_per_m2": 3.37, "asymmetry": 0.1, "isotope": "17O", "quadrupole_coupling_size_MHz": 2.08, "highest_NQR_line_MHz": 0.624}, "O2": {"Vzz_1e21_V_per_m2": 3.71, "asymmetry": 0.11, "isotope": "17O", "quadrupole_coupling_size_MHz": 2.3, "highest_NQR_line_MHz": 0.687}}}, "structure": {"cell": {"a": 5.996, "c": 7.41}, "sites": [["Ba", "1a", 0, 0, 0], ["Ba", "2d", "1/3", "2/3", 0.3491], ["Zn", "1b", 0, 0, 0.5], ["Pu", "2d", "1/3", "2/3", 0.8246], ["O", "3e", 0.5, 0, 0], ["O", "6i", 0.1673, 0.8327, 0.666]], "relaxed_in": "r²SCAN+U (U = 1 eV on Pu)", "starting_structure": "a calculated one from the Alexandria database"}, "ground_state": {"method": "r²SCAN+U", "program": "dft", "energy_above_hull_meV_per_atom": 7, "magnetic_order": "antiferromagnetic"}, "notes_on_the_results": {"notes": ["In 10²¹ V/m², Vzz comes out as −5.99 (asymmetry 0.00) at Pu. That isn't given as a value, since the f shell may be partly filled, and this calculation can't be relied on for which of its orbitals are filled.", "The remaining notes are on the crystal's structure and ground state.", "The ground state's moments on plutonium are the spins alone, without the orbital moments that spin–orbit coupling brings. The real moments on plutonium, and their order, may be quite different, or they may vanish.", "An order of the f orbitals shifts atoms by up to 0.10 Å, which is averaged out in the structure that is given.", "The electrons with a U may settle in several states, and this is the lowest that a search found in this cell."]}, "run_times": {"this_property": ["r²SCAN+U single point with electric field gradients (15 atoms, 240 k-points, spin-polarised): 90 s on 16 vCPUs (Intel Xeon)."]}}